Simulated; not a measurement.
{"formula": "InP", "crystal": "InP", "space_group": "F-43m", "property": "how much a point defect lowers the lattice thermal conductivity", "of": {"defect": "Sn on P's site", "site": "4c (0.25, 0.25, 0.25)", "charge": 1, "unpaired_electrons": 0, "masses_amu": {"Sn": 118.7, "P": 31.0}, "1e20_per_cm3_as_percent_of_the_atoms": 0.26}, "method": {"programs": "VASP 6.6.1, with our own scripts for the relaxations and force constants", "steps": ["The defect's spin and starting structure were taken from a separate search of ours in VASP, among several structures.", "The aim was to relax it in r²SCAN in supercells of 64 and 216 sites, and in HSE06 and PBEsol in 64, in a uniform background charge, and to take its force constants from moving the nearby atoms by ±0.02 Å, for its scattering of phonons. The runs have a cutoff of 420 eV and one k-point, away from Γ, but for r²SCAN's relaxation in the small supercell, which has 4 symmetric ones."], "sites_in_the_supercells": {"small": 64, "large": 216}}, "no_result": "Relaxed in r²SCAN, in the small supercell with 4 symmetric k-points, its highest filled level lies only 0.03 eV below the lowest empty one of that spin. Its vibrations would then mix those levels, which force constants don't describe.", "structure": {"host": {"cell_in_Å": {"r²SCAN": {"a": 5.947}, "HSE06": {"a": 5.922}, "PBEsol": {"a": 5.932}}, "sites_in_r²SCAN": [["In", "4a", 0.0, 0.0, 0.0], ["P", "4c", 0.25, 0.25, 0.25]], "starting_structure": "a measured one from the Crystallography Open Database"}}, "notes": ["VASP prints its BRMIX warning once in a charged cell's first, rough run, since that starts from neutral atoms' density. That one is harmless."], "run_times": ["r²SCAN relaxation in VASP (64 atoms): 349 s on 32 vCPUs (AMD EPYC)."]}